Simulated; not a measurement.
{"material": "amorphous SiO₂/largely crystalline HfO₂ with an oxide layer of 50% Mo and 50% Pm", "family": "dipole layers between amorphous silica and largely crystalline hafnia", "design": {"dopant": "Mo", "codopant": "Pm", "share": 50}, "added_cations_1e14_per_cm2": {"Mo": 3.63, "Pm": 3.63}, "method": "Learned potentials made this structure. NEP89 quenched the two films, and PET-MAD relaxed them, and then, with every mass set to 25 u, melted the middle of the stack at 5000 K, held it at 3200 K for 4.5 ps, cooled it to 1400 K in 9 ps and then to 100 K, and relaxed it. r²SCAN in our DFT code at 500 eV (PAW, Γ point, dipole correction) then relaxed it for up to 12 steps, towards 0.12 eV/Å. Atoms tagged 0 stayed where the potentials put them, and those tagged 2 moved as one body. The undoped stacks' and crystalline oxides' values were calculated beforehand in our DFT code, with the same PAW files. A threshold shift is the vacuum step of a blank, which is the same stack with a layer of HfO₂, less this stack's. The learned potential is poor for open 4f shells, so it melted La in place of Pm, and only the DFT relaxation tells the two apart. There Pm is trivalent, with its 4f electrons held in the core, so their levels are left out of the gap.", "check_against_measurements": "This method missed its check: for six elements, differences between mean shifts were 0.32 V off, where 0.25 was allowed and predicting no change gives 0.44. That supports a large change's direction, and not its size. The other quantities are unchecked. No measured shift was compared for Mo. No measured shift was compared for Pm.", "limits": "There is no silicon channel, gate metal or fixed charge, and the layer was put at the interface by hand. The potentials have no explicit long-range electrostatics. PET-MAD's energies favour large dipoles more than r²SCAN's do, so it probably exaggerates differences between layers. The slab's free faces can set its gap. The melt's height is fixed by an assumed volume for each oxide, which the added thickness mostly repeats.", "note": "This is one small glass. Its step scatters from glass to glass by 0.6 to 1.2 V, depending on the layer, so only the mean of many is a prediction. A state's shares are as our DFT code divides it among the atoms, and another division would give other shares.", "caution": "Some of these results are doubtful; see the notes after them.", "zero_of_the_shifts": "The blank only adds HfO₂ to HfO₂, which should shift nothing, yet its vacuum step lies 0.26 ± 0.05 V from that of the stack with no layer, for an unknown cause. So the zero of these shifts is unsure by about that much, and those from the blank were mostly more negative than the measured ones.", "threshold_shift_of_all_cells_V": {"mean": -0.366, "standard_error": 0.074, "cells": 124, "mean_from_the_stack_with_no_layer": -0.095}, "r2SCAN": {"vacuum_step_hafnia_less_silica_eV": -0.863, "slab_gap_eV": 1.27, "highest_filled_state_shares": {"O": 0.93, "Si": 0.01, "Hf": 0.02, "Pm": 0.04, "Mo": 0.0}, "lowest_empty_state_shares": {"O": 0.38, "Si": 0.02, "Hf": 0.0, "Pm": 0.0, "Mo": 0.6}, "threshold_shift_V": -0.966, "largest_force_left_eV_per_angstrom": 0.097, "dopants": {"Mo": {"effective_coordination_number": 4.15, "oxygen_bond_angstrom": 1.805, "share_of_its_oxygens_on_Si": 0.39, "share_of_its_oxygens_on_Hf": 0.28}, "Pm": {"effective_coordination_number": 4.63, "oxygen_bond_angstrom": 2.302, "share_of_its_oxygens_on_Si": 0.33, "share_of_its_oxygens_on_Hf": 0.44}}, "Si_O_Si_bridges": 40, "oxygens_on_one_Si": 16, "O_O_bonds": 0}, "structure_from_the_learned_potentials": {"cell_angstrom": [10.5, 10.5, 30.0], "elements": "O O Si O O Si O O O O Si Si O Si O O Si Si Si O Si O O O Si Si O O O O Si Si O O O O Si O O O O O Si O Si Si O Si O O O O Si O O O O O O O O Si O Si Si Si O O Si O O O O O Hf O O O O O O Hf Hf Hf Hf O Hf Hf O O O O O O O Hf O Hf O O O O O O Hf O Hf Hf O O Hf O Hf O O O O O Hf Hf Hf O O Hf O O O Hf O O O Hf Hf O O Hf O O O O Hf Hf O O Pm Pm O Mo O O O O Mo O Pm O O O O O O O O Mo O Pm Mo O O O", "tags": "10011100110111100111001010010100011010000001010000110001011001111111010121122121211112211111222221211221122211222122111111112222111221221211222211111111111111111111111111", "positions_angstrom": [[9.198, 3.316, 12.183], [4.109, 6.675, 7.366], [1.584, 4.051, 7.889], [7.591, 6.918, 13.076], [5.774, 6.108, 11.364], [2.188, 5.852, 10.447], [2.352, 7.379, 5.613], [8.678, 5.124, 7.506], [5.168, 0.418, 10.209], [8.751, 3.344, 9.578], [1.629, 8.667, 6.333], [8.71, 2.493, 10.939], [1.849, 6.913, 16.411], [1.579, 8.728, 9.52], [6.47, 4.417, 13.057], [1.655, 8.47, 7.96], [7.398, 9.168, 8.422], [2.357, 4.281, 13.11], [6.245, 6.011, 12.916], [1.474, 7.31, 10.289], [3.836, 0.393, 6.191], [2.869, 3.189, 7.421], [9.316, 6.01, 20.814], [0.127, 3.354, 7.725], [0.248, 6.039, 19.999], [7.943, 5.652, 6.142], [7.91, 9.407, 5.322], [0.229, 9.564, 9.818], [6.96, 10.434, 7.502], [4.811, 6.475, 16.935], [5.672, 6.67, 7.786], [6.789, 10.482, 5.881], [5.194, 10.15, 5.641], [2.901, 9.627, 9.843], [1.26, 4.189, 14.284], [5.534, 3.272, 6.547], [9.394, 9.964, 10.61], [0.074, 8.82, 5.845], [6.182, 8.06, 8.481], [6.534, 6.389, 6.454], [7.602, 4.289, 5.27], [2.514, 9.981, 5.939], [3.943, 3.288, 6.192], [5.316, 6.501, 14.141], [9.007, 8.393, 6.048], [5.453, 3.607, 14.053], [3.984, 0.674, 7.796], [2.973, 6.073, 6.36], [8.116, 2.613, 7.173], [3.692, 1.853, 5.437], [3.692, 6.15, 9.926], [1.674, 4.587, 9.503], [9.042, 3.619, 8.021], [3.614, 4.779, 5.538], [7.008, 1.477, 5.237], [3.889, 4.012, 13.685], [8.846, 6.849, 5.495], [5.944, 4.006, 15.509], [9.411, 9.129, 12.019], [8.65, 8.45, 7.646], [5.913, 5.393, 8.754], [3.738, 0.434, 9.373], [2.892, 1.759, 9.82], [3.332, 2.666, 11.067], [5.144, 7.316, 15.568], [5.027, 5.29, 10.174], [2.247, 5.559, 12.066], [4.483, 3.781, 10.62], [7.038, 2.917, 6.007], [7.986, 9.608, 9.861], [1.665, 5.462, 7.111], [4.168, 8.543, 15.229], [0.447, 6.035, 24.757], [9.433, 7.417, 16.295], [2.701, 4.286, 20.653], [8.087, 7.776, 22.748], [5.367, 0.781, 22.943], [0.529, 4.767, 19.018], [8.132, 2.524, 24.702], [3.899, 9.503, 21.105], [0.442, 2.535, 24.762], [5.088, 9.584, 19.405], [2.525, 7.792, 20.7], [7.28, 3.721, 16.988], [5.07, 6.08, 18.985], [0.44, 9.538, 24.763], [6.839, 4.275, 24.33], [7.64, 7.813, 20.598], [9.17, 9.502, 21.1], [3.741, 0.882, 19.196], [3.992, 6.09, 20.949], [6.216, 7.866, 18.992], [8.087, 4.273, 22.744], [8.131, 9.521, 24.708], [5.366, 4.28, 22.94], [1.589, 7.786, 24.334], [0.117, 0.783, 22.946], [2.458, 0.88, 20.671], [2.837, 7.792, 22.747], [3.912, 2.601, 21.112], [0.985, 0.795, 19.289], [8.087, 0.772, 22.75], [5.366, 7.784, 22.942], [9.185, 2.544, 21.06], [5.13, 2.47, 19.226], [0.114, 7.785, 22.947], [4.251, 2.531, 23.229], [6.838, 7.776, 24.333], [6.629, 9.482, 20.956], [6.234, 4.325, 18.843], [1.587, 0.785, 24.337], [8.136, 6.02, 24.703], [9.502, 2.53, 23.231], [6.599, 2.589, 20.767], [5.69, 2.529, 24.757], [2.883, 9.537, 24.707], [0.194, 9.8, 17.363], [8.734, 8.198, 18.866], [7.703, 4.22, 20.47], [10.39, 9.57, 19.476], [10.313, 2.514, 19.31], [10.374, 6.842, 13.703], [7.536, 6.02, 17.444], [7.722, 0.771, 20.644], [2.838, 4.284, 22.744], [2.888, 6.036, 24.698], [2.885, 2.539, 24.706], [9.504, 6.03, 23.231], [8.875, 4.346, 15.788], [6.641, 8.032, 15.885], [1.45, 5.949, 21.104], [9.5, 9.532, 23.234], [6.836, 0.776, 24.334], [8.616, 3.615, 18.743], [5.694, 6.029, 24.754], [4.255, 6.032, 23.225], [6.704, 6.01, 20.633], [0.116, 4.28, 22.946], [1.42, 9.497, 20.845], [3.748, 4.282, 18.983], [1.592, 4.283, 24.332], [4.25, 9.533, 23.232], [5.689, 9.529, 24.76], [2.837, 0.79, 22.75], [6.058, 0.343, 16.016], [0.538, 5.357, 16.406], [9.463, 1.054, 10.851], [9.544, 0.573, 16.638], [8.079, 1.846, 16.247], [7.117, 2.048, 11.21], [0.692, 7.511, 19.394], [8.108, 9.844, 16.824], [9.291, 7.298, 12.476], [3.576, 7.874, 19.021], [9.631, 2.912, 14.292], [10.459, 2.095, 17.21], [4.783, 9.794, 17.438], [6.248, 10.117, 12.677], [4.026, 1.593, 12.11], [5.728, 2.274, 17.337], [5.842, 2.013, 13.735], [9.046, 0.737, 19.087], [2.091, 3.106, 11.984], [7.992, 7.686, 17.161], [1.396, 2.756, 20.639], [2.649, 8.815, 16.896], [5.778, 1.049, 11.924], [6.296, 0.698, 19.237], [9.552, 6.322, 11.13], [10.065, 0.525, 14.979]]}, "structure_after_r2SCAN": {"cell_angstrom": [10.5, 10.5, 30.0], "elements": "O O Si O O Si O O O O Si Si O Si O O Si Si Si O Si O O O Si Si O O O O Si Si O O O O Si O O O O O Si O Si Si O Si O O O O Si O O O O O O O O Si O Si Si Si O O Si O O O O O Hf O O O O O O Hf Hf Hf Hf O Hf Hf O O O O O O O Hf O Hf O O O O O O Hf O Hf Hf O O Hf O Hf O O O O O Hf Hf Hf O O Hf O O O Hf O O O Hf Hf O O Hf O O O O Hf Hf O O Pm Pm O Mo O O O O Mo O Pm O O O O O O O O Mo O Pm Mo O O O", "tags": "10011100110111100111001010010100011010000001010000110001011001111111010121122121211112211111222221211221122211222122111111112222111221221211222211111111111111111111111111", "positions_angstrom": [[9.2, 3.324, 12.172], [4.109, 6.675, 7.366], [1.584, 4.051, 7.889], [7.752, 6.782, 12.974], [5.851, 6.219, 11.2], [2.192, 5.888, 10.409], [2.352, 7.379, 5.613], [8.678, 5.124, 7.506], [5.172, 0.412, 10.219], [8.754, 3.338, 9.57], [1.629, 8.667, 6.333], [8.703, 2.501, 10.942], [2.083, 7.122, 15.942], [1.58, 8.762, 9.512], [6.418, 4.423, 12.792], [1.655, 8.47, 7.96], [7.398, 9.168, 8.422], [2.414, 4.351, 13.058], [6.324, 6.032, 12.73], [1.481, 7.349, 10.286], [3.836, 0.393, 6.191], [2.869, 3.189, 7.421], [9.463, 6.192, 20.344], [0.127, 3.354, 7.725], [0.369, 6.229, 19.485], [7.943, 5.652, 6.142], [7.91, 9.407, 5.322], [0.233, 9.606, 9.782], [6.96, 10.434, 7.502], [4.92, 6.721, 16.57], [5.672, 6.67, 7.786], [6.789, 10.482, 5.881], [5.194, 10.15, 5.641], [2.899, 9.652, 9.836], [1.352, 4.299, 14.259], [5.534, 3.272, 6.547], [9.4, 9.966, 10.598], [0.074, 8.82, 5.845], [6.182, 8.06, 8.481], [6.534, 6.389, 6.454], [7.602, 4.289, 5.27], [2.514, 9.981, 5.939], [3.943, 3.288, 6.192], [5.352, 6.63, 13.844], [9.007, 8.393, 6.048], [5.495, 3.713, 13.933], [3.984, 0.674, 7.796], [2.973, 6.073, 6.36], [8.116, 2.613, 7.173], [3.692, 1.853, 5.437], [3.691, 6.174, 9.882], [1.672, 4.608, 9.489], [9.042, 3.619, 8.021], [3.614, 4.779, 5.538], [7.008, 1.477, 5.237], [3.921, 4.056, 13.61], [8.846, 6.849, 5.495], [6.036, 4.327, 15.282], [9.438, 9.07, 11.966], [8.65, 8.45, 7.646], [5.913, 5.393, 8.754], [3.749, 0.452, 9.381], [2.914, 1.784, 9.819], [3.338, 2.699, 11.066], [5.22, 7.543, 15.199], [5.022, 5.318, 10.144], [2.285, 5.608, 12.017], [4.474, 3.82, 10.613], [7.038, 2.917, 6.007], [7.988, 9.611, 9.854], [1.665, 5.462, 7.111], [4.264, 8.764, 14.806], [0.578, 6.232, 24.289], [9.526, 7.612, 15.847], [2.905, 4.474, 20.194], [8.218, 7.974, 22.28], [5.497, 0.978, 22.475], [0.549, 5.044, 18.39], [8.262, 2.722, 24.235], [4.02, 9.718, 20.652], [0.572, 2.733, 24.294], [5.214, 9.77, 18.947], [2.638, 7.987, 20.234], [7.489, 3.837, 16.575], [5.242, 6.234, 18.535], [0.57, 9.735, 24.295], [6.97, 4.473, 23.862], [7.765, 8.01, 20.149], [9.296, 9.703, 20.639], [3.876, 1.079, 18.735], [4.134, 6.304, 20.473], [6.354, 8.058, 18.549], [8.218, 4.471, 22.277], [8.262, 9.719, 24.241], [5.497, 4.478, 22.472], [1.72, 7.984, 23.866], [0.247, 0.98, 22.478], [2.604, 1.075, 20.205], [2.968, 7.99, 22.279], [4.061, 2.784, 20.651], [1.117, 0.976, 18.856], [8.218, 0.97, 22.282], [5.497, 7.981, 22.474], [9.347, 2.716, 20.588], [5.291, 2.636, 18.743], [0.245, 7.983, 22.479], [4.382, 2.729, 22.761], [6.968, 7.974, 23.865], [6.758, 9.674, 20.511], [6.387, 4.481, 18.401], [1.718, 0.983, 23.869], [8.267, 6.218, 24.235], [9.633, 2.728, 22.764], [6.74, 2.761, 20.319], [5.821, 2.726, 24.289], [3.013, 9.735, 24.24], [0.402, 9.926, 16.932], [8.87, 8.384, 18.424], [7.839, 4.395, 20.03], [10.539, 9.747, 19.04], [10.461, 2.7, 18.807], [10.568, 6.72, 13.465], [7.66, 6.208, 17.06], [7.871, 0.953, 20.173], [2.969, 4.481, 22.276], [3.018, 6.233, 24.23], [3.016, 2.736, 24.238], [9.635, 6.227, 22.763], [9.017, 4.538, 15.427], [6.737, 8.237, 15.482], [1.588, 6.088, 20.563], [9.631, 9.73, 22.767], [6.967, 0.973, 23.866], [8.74, 3.753, 18.309], [5.825, 6.227, 24.286], [4.385, 6.23, 22.758], [6.845, 6.189, 20.176], [0.247, 4.478, 22.478], [1.547, 9.69, 20.414], [3.92, 4.471, 18.514], [1.723, 4.481, 23.864], [4.381, 9.73, 22.765], [5.82, 9.726, 24.293], [2.968, 0.987, 22.283], [6.257, 0.483, 15.617], [0.547, 5.744, 15.984], [9.442, 1.051, 10.854], [9.709, 0.665, 16.236], [8.249, 1.998, 15.739], [7.103, 2.072, 11.182], [0.818, 7.723, 18.943], [8.236, 10.009, 16.415], [9.406, 7.213, 12.32], [3.672, 8.148, 18.567], [9.92, 2.983, 14.188], [10.618, 2.234, 16.724], [4.913, 9.992, 17.0], [6.292, 10.2, 12.758], [4.031, 1.626, 12.102], [5.902, 2.385, 16.873], [5.848, 2.096, 13.708], [9.19, 0.904, 18.587], [2.089, 3.149, 11.972], [8.087, 7.867, 16.748], [1.552, 3.013, 20.076], [2.812, 9.004, 16.497], [5.785, 1.08, 11.923], [6.449, 0.873, 18.784], [9.595, 6.308, 10.913], [10.216, 0.611, 14.572]]}, "notes_on_the_results": {"known_limit": "Where our DFT code holds a lanthanide's 4f shell in the core, it uses pslibrary's PAW files with an added f projector. That projector was set by agreement with VASP, so a repeat in VASP isn't wholly independent. "}, "run_times": ["melt and quench of 2 cells with the learned potential PET-MAD, 64 runs (170 atoms): 2,472 to 7,018 s each on 4 vCPUs (AMD EPYC, Intel Xeon).", "r²SCAN relaxation in our DFT code, 126 runs (170 atoms): 130 to 1,284 s each on 16 vCPUs (AMD EPYC, Intel Xeon).", "HSE06 single point in our DFT code, 4 runs (170 atoms): 498 to 1,972 s each on 16 vCPUs (AMD EPYC, Intel Xeon)."]}